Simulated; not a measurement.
{"formula": "La2AuZn3Ge4", "space_group": "P-4m2", "property": "electric field gradients and quadrupole couplings", "method": {"name": "r²SCAN", "program": "dft", "known_error": "These runs use's own PAW data, which differ from the ground state's."}, "notes": ["The gradients are for atoms at rest. Vzz is the tensor's principal value of largest size. A coupling is the size of eQVzz/h, for the isotope's tabulated quadrupole moment Q (Stone, IAEA, INDC(NDS)-0833, 2021). A site's number counts its element's sites in the structure's order.", "Spin–orbit coupling is left out, which can move the gradients at and beside Au. In our tests it moved some heavy elements' by next to nothing, and Bi's in Bi₂Se₃ by over half."], "caution": "Some of these results are doubtful; see the notes after them.", "values": {"sites": {"La": {"Vzz_1e21_V_per_m2": 1.9, "asymmetry": 0.8, "isotope": "139La", "quadrupole_coupling_size_MHz": 9.45, "highest_NQR_line_MHz": 1.89}, "Au": {"Vzz_1e21_V_per_m2": -10.3, "asymmetry": 0.0, "Vzz_axis": "along c", "isotope": "197Au", "quadrupole_coupling_size_MHz": 136, "highest_NQR_line_MHz": 67.8}, "Zn1": {"Vzz_1e21_V_per_m2": -3.2, "asymmetry": 0.0, "isotope": "67Zn", "quadrupole_coupling_size_MHz": 9.43, "highest_NQR_line_MHz": 2.83}, "Zn2": {"Vzz_1e21_V_per_m2": -1.56, "asymmetry": 0.24, "isotope": "67Zn", "quadrupole_coupling_size_MHz": 4.61, "highest_NQR_line_MHz": 1.37}, "Ge1": {"Vzz_1e21_V_per_m2": -11.8, "asymmetry": 0.0, "isotope": "73Ge", "quadrupole_coupling_size_MHz": 55.9, "highest_NQR_line_MHz": 9.31}, "Ge2": {"Vzz_1e21_V_per_m2": -11.7, "asymmetry": 0.0, "isotope": "73Ge", "quadrupole_coupling_size_MHz": 55.6, "highest_NQR_line_MHz": 9.26}, "Ge3": {"Vzz_1e21_V_per_m2": 1.25, "asymmetry": 0.13, "isotope": "73Ge", "quadrupole_coupling_size_MHz": 5.92, "highest_NQR_line_MHz": 0.984}}}, "structure": {"cell": {"a": 4.422, "c": 10.259}, "sites": [["La", "2g", 0, 0.5, 0.251], ["Au", "1a", 0, 0, 0], ["Zn", "1b", 0.5, 0.5, 0], ["Zn", "2g", 0, 0.5, 0.6249], ["Ge", "1c", 0.5, 0.5, 0.5], ["Ge", "1d", 0, 0, 0.5], ["Ge", "2g", 0, 0.5, 0.8617]], "relaxed_in": "r²SCAN", "starting_structure": "a calculated one from the Alexandria database"}, "ground_state": {"method": "r²SCAN", "program": "dft", "energy_above_hull_meV_per_atom": 24, "magnetic_order": "none"}, "notes_on_the_results": {"notes": ["By Löwdin's projections in the DFT code, Au's d orbitals hold 9.61 electrons, and dxy + dx²−y² − (dxz + dyz)/2 − dz² is +0.02, with z along the axis of Vzz. These counts move charge from anions to cations, so they compare only between sites with like neighbours, and to about 0.03 electron. A positive imbalance makes Vzz more positive, but uneven p orbitals, which aren't counted, often outweigh it.", "The gradient at Au is less sure than the known error says. Those of linear gold(I) were 11 to 38% too small, and those of square-planar gold(III) up to 1.9 mm/s off, most of all where the measured one is near zero.", "At La, Zn1, Zn2, Ge1, Ge2 and Ge3, a coarser mesh of k-points may change the gradient by up to a quarter, or by 0.04 × 10²¹ V/m² where it is small."]}, "run_times": {"this_property": ["r²SCAN single point with electric field gradients (10 atoms, 1,960 k-points): 2.7 min on 4 vCPUs (Intel Xeon).", "r²SCAN single point with electric field gradients on a coarser k-mesh as a check (10 atoms, 968 k-points): 53 s on 4 vCPUs (Intel Xeon).", "r²SCAN single point (10 atoms, 432 k-points): 46 s on 4 vCPUs (AMD EPYC).", "Together these used 17 vCPU-minutes."]}}